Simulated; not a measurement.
{"film": "amorphous Ga–Zn oxide (Ga:Zn = 2:1)", "defect": "one added H", "method": "Plane-wave PAW DFT in VASP 6.6.1, with the potentials In_d, Ga_d_GW, Zn, O and H, at 450 eV, in a periodic amorphous cell of about 72 metal atoms, made self-consistent at the one k-point (¼, ¼, ¼). Each run begins with a rough one in PBEsol, which in a charged cell gives a BRMIX warning, as it starts from neutral atoms. Every run is a single point at a structure that r²SCAN relaxed in our DFT code, in a cell that a learned potential had quenched. A defect's structure is a minimum from a search about one site. It needn't be the lowest there, nor its charge the stable one. The cell has one defect for about 100 O, and a uniform background cancels any charge. Its O are matched to the perfect film's by the least movement, which also names any vacant site, and a distance from the defect is from the nearest of that site and its H. r²SCAN and LAK are meta-GGAs, and HSE06 is a screened hybrid. A quadrupole coupling, as NMR sees it, is C_Q = eQV_zz/h, where V_zz is the largest principal value in size of the electric field gradient at the nucleus, with the atoms at rest and no spin. η is that tensor's asymmetry, from 0 to 1, and near 1 the sign of C_Q means little. Q is 2.85783 for ²H, −25.58 for ¹⁷O, 772 for ¹¹⁵In, 107 for ⁷¹Ga and 122 for ⁶⁷Zn, in mb (Pyykkö, Mol. Phys. 116, 1328, 2018), the last good to 8%. The cores are frozen, so their polarisation is left out. The atoms described are any H, any hydroxyl's O, the nearest metal to any H on metal and, where electrons are trapped, the nearby metal or pair of metals whose spheres gain most s electrons in r²SCAN. Beside an H, those must also match the metals that hold the electrons in our DFT code. If that leaves no O or no metal, the most changed one is added, which is that within 4 Å whose 1s level the defect moves most, up or down. In, Ga and Zn count as bonded to O within 2.65, 2.35 and 2.5 Å, and to H within 2.45, 2.2 and 2.25, and H to O within 1.3.", "film's_making": "The film is modelled by 8 cubic, periodic and stoichiometric cells of 168 atoms, with no surface and no hydrogen of their own. A learned potential cooled each from a melt, at 10 K/ps from 1,900 to 700 K, at no pressure. r²SCAN relaxed the cells to zero pressure, though a cube keeps a shear stress of about 1 GPa, and aged them: it put a vacancy (neutral, and +2) or a proton at each O, or a hydride beside each metal atom, relaxed, undid that and relaxed again, and kept any form that was over 0.04 eV lower with no O–O or metal–metal bond. A wider search can still find lower ones. A sputtered or ALD film isn't made so, and its structure may differ.", "known_errors": "Against PySCF's r²SCAN with all electrons in 11 small molecules, the gradients at In, Ga and Zn were on average 10 to 12% too small with the usual potentials, and 2 to 4% with semicore ones, which free the next s and p shells. With either they were about 4% too small at O, and 3% too large at H. In four cells of amorphous InGaZnO₄, semicore potentials raised In's by 10%, Ga's by 9% and Zn's by 4%. No value here is corrected for that. In five defects' cells with the usual potentials, a cutoff of 600 eV or four k-points moved an element's in r²SCAN by under 1% on average. No larger cell was tried, and no second code has repeated a film.", "lab_check": "Against seven measured couplings of Zn, Ga and O in crystalline oxides and hydroxides, r²SCAN's median miss was 20%, which misses our bar of 15%, LAK's 20% and HSE06's 18%. r²SCAN's were 20 to 26% too small at three Ga, 43% at the one Zn, and up to 17% too large at three O. With semicore potentials, which we tried afterwards, its median miss was 18%. We found none at In or H, or in a film.", "series": "Quadrupole couplings: added H atoms in amorphous Ga–Zn oxide (Ga:Zn = 2:1)", "cell": {"name": "cell 3, site 101", "atoms_with_no_defect": "Ga48 Zn24 O96", "side_Å": 12.69, "film's_density_g/cm³": 5.08}, "charge": "+1", "hydrogen_is": "a hydroxyl", "atoms_within_4_Å_of_the_defect_or_described_below,_by_their_numbers_in_this_cell,_xyz_in_Å": "H 168: 0.00 0.00 0.00; O 79: 0.35 0.82 -0.43; O 95: -1.16 -1.31 0.32; Ga 34: 2.14 0.41 -1.01; Ga 31: -1.16 1.59 -1.37; O 72: -0.58 0.60 2.34; O 121: 2.17 -1.34 -0.55; Ga 7: -1.74 -1.43 -1.37; O 98: -1.97 2.06 0.39; Ga 2: -0.57 2.31 1.63; Ga 18: 0.68 -0.69 2.73; O 73: -0.27 -1.52 -2.53; O 101: -2.48 0.23 -1.79; Zn 55: -2.46 0.49 1.87; O 162: 2.28 0.00 2.26; Ga 5: -1.33 -2.73 1.39; O 78: -0.34 1.30 -3.11; O 86: -0.06 -2.41 2.68; O 119: 0.43 3.53 0.72; O 128: 3.27 1.77 -0.16; O 166: 2.40 0.99 -2.69; Ga 15: -0.34 -0.33 -3.94", "about_this_form": ["The film doesn't go back once this defect is undone, so its changes include a lasting rearrangement."], "nuclei": [{"nucleus": "²H of atom 168", "is": "a hydroxyl's H", "neighbours_(and_how_many_O_each_metal_has)": "nearest O at 0.990 and 1.78 Å; its O has Ga at 1.92 Å (4 O), Ga at 1.94 Å (5 O)", "C_Q_MHz": {"r²SCAN": 0.217, "LAK": 0.215, "HSE06": 0.218}, "η": {"r²SCAN": 0.1, "LAK": 0.1, "HSE06": 0.1}}, {"nucleus": "¹⁷O of atom 79", "is": "a hydroxyl's O", "neighbours_(and_how_many_O_each_metal_has)": "Ga at 1.92 Å (4 O), Ga at 1.94 Å (5 O); H at 0.990 Å", "from_the_defect_Å": 0.99, "in_the_perfect_film": "Ga at 1.85 Å (5 O), Ga at 1.86 Å (4 O), Zn at 2.05 Å (5 O)", "moved_from_there_Å": 0.41, "in_the_perfect_film_in_r²SCAN": {"C_Q_MHz": -4.75, "η": 0.91}, "C_Q_MHz": {"r²SCAN": 6.37, "LAK": 6.3, "HSE06": 6.47}, "η": {"r²SCAN": 0.51, "LAK": 0.61, "HSE06": 0.49}}, {"nucleus": "⁷¹Ga of atom 2", "is": "the most changed metal within 4 Å", "neighbours": "O at 1.82, 1.85, 1.89 and 1.92 Å; nearest metal Zn at 2.63 Å", "from_the_defect_Å": 2.88, "in_the_perfect_film": "O at 1.82, 1.84, 1.86 and 1.91 Å; nearest metal Zn at 2.67 Å", "moved_from_there_Å": 0.26, "in_the_perfect_film_in_r²SCAN": {"C_Q_MHz": 23.9, "η": 0.71}, "C_Q_MHz": {"r²SCAN": -23.9, "LAK": -23.9, "HSE06": -24.9}, "η": {"r²SCAN": 0.99, "LAK": 0.99, "HSE06": 0.97}}], "other_atoms_within_4_Å": {"columns": "the atom (and its neighbours), its distance from the defect in Å, C_Q in MHz in the perfect film in r²SCAN, the same here in r²SCAN, LAK and HSE06, and η here in r²SCAN", "rows": ["O 95 (Ga2, was Ga2Zn) 1.78 4.59 4.69 4.35 4.88 0.72", "Ga 34 (4 O) 2.40 15.9 -24.7 -24.8 -26.0 0.42", "Ga 31 (5 O) 2.40 -15.4 15.1 15.1 15.5 0.09", "O 72 (Ga2Zn) 2.48 5.29 6.03 5.76 6.15 0.55", "O 121 (Ga2, was Ga3) 2.61 5.73 -6.92 -6.56 -7.16 0.43", "Ga 7 (4 O) 2.64 10.7 13.2 13.2 13.7 0.77", "O 98 (Ga3Zn) 2.88 2.73 -3.06 -2.94 -3.18 0.56", "Ga 18 (4 O) 2.90 20.9 20.0 20.0 20.8 0.83", "O 73 (Ga3) 2.96 5.63 5.59 5.19 5.81 0.10", "O 101 (Ga3) 3.07 5.34 5.59 5.32 5.70 0.27", "Zn 55 (4 O) 3.13 -31.7 -35.8 -36.0 -37.3 0.89", "O 162 (Ga2Zn) 3.21 5.85 5.64 5.24 5.86 0.57", "Ga 5 (4 O) 3.34 -16.2 -17.4 -17.5 -18.4 0.63", "O 78 (Ga3, was Ga3Zn) 3.39 2.29 4.68 4.45 4.82 0.55", "O 86 (Ga3) 3.60 3.97 3.79 3.45 4.00 0.22", "O 119 (Ga2Zn) 3.63 5.89 6.21 5.94 6.33 0.33", "O 128 (GaZn3) 3.72 3.05 -1.73 -1.62 -1.82 0.40", "O 166 (Ga2Zn) 3.74 3.28 4.22 3.94 4.40 0.77", "Ga 15 (4 O) 3.97 -14.5 -10.6 -10.8 -11.3 0.54"]}, "run_times": ["r²SCAN ground state, with core levels and field gradients, in VASP, 2 runs (168 to 169 atoms): 660 to 758 s each on 16 vCPUs (AMD EPYC, Intel Xeon).", "LAK ground state, with core levels and field gradients, in VASP (169 atoms): 812 s on 16 vCPUs (AMD EPYC).", "HSE06 ground state, with core levels and field gradients, in VASP (169 atoms): 3,220 s on 16 vCPUs (Intel Xeon)."]}